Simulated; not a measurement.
{"pair": "He–Lu", "atomic_numbers": [2, 71], "series": ["Short-range repulsion between He and another atom", "Short-range repulsion between Lu and another atom"], "about": "The energy of two neutral atoms as they're pushed together, over that of the separate atoms in the same method. It sets how an ion scatters and slows in plasma etching, sputtering and implantation. Each value is that of the lowest electronic state found with the nuclei at rest. A real collision can be too fast to stay in that state, and can eject electrons, and in a solid the neighbours change the last few eV.", "method": "All-electron calculations in PySCF, spin-unrestricted, with scalar relativity (spin-free X2C), Gaussian nuclei, density fitting and no spin–orbit coupling. The basis is Dyall's uncontracted all-electron triple-zeta one, to which we added even-tempered diffuse functions, and d and f functions in its gaps. It has no counterpoise correction. Of the functionals, r²SCAN is the main one, and only ωB97M-V has a term for dispersion.", "search": "At each distance r²SCAN searched the spins and the numbers of filled σ, π, δ and φ orbitals, in the like double-zeta basis, with real orbitals and the symmetry C2v. It moved one electron at a time, tried the neighbouring distances' configurations and orbitals, and tried opposite spins on the two atoms. The other methods ranked up to twelve of its configurations within 2 eV of its lowest, in that basis. Its own lowest few and each of theirs were then run in the triple-zeta basis, where each method gives its lowest. They all start from r²SCAN's orbitals, so they can miss a state that it puts higher or lacks, as where Hartree–Fock would part the two spins further, or slide into another of the same symmetry. No solution's stability was tested, so one may be a saddle point, and too high. For each free atom, up to eight within 2 eV were run in every method. A d-block atom was also run from every high-spin filling of its s and d orbitals, and of their hybrids. Under about 100 eV, Hartree–Fock then made a like search of its own for the pair, and gives the lower of its two results. MP2 and CCSD(T) weren't run on that search's states.", "correlated_methods": "CCSD(T) is unrestricted MP2 in the triple-zeta basis, plus the difference between CCSD(T) and MP2 in the double-zeta one, without its highest empty orbitals. For the pair it's the lowest over the configurations that are lowest in r²SCAN, ωB97M-V or MP2. A run with an amplitude over 0.6 has broken down, and isn't counted, for the pair or for an atom. CCSD(T) also needs the same Hartree–Fock determinant in both bases. So under 100 eV it isn't given where a jump in the difference between their MP2 correlation energies suggests otherwise, as at about 0.2% of points. MP2 and CCSD(T) correlate the outer 27 of the 73 electrons, and are given only at distances where a gap still lies between those and the rest. In MP2 tests of four heavy pairs that freeze shallow shells, that raised the repulsion by up to 4% at 20 to 110 eV, and by up to 16% at a few eV.", "formulas": "ZBL, Kr–C and Molière aren't calculations of this pair. They're the general screened Coulomb formulas that simulators of sputtering and implantation use, with the last two on Firsov's screening length, as in SDTrimSP's manual (Mutzke et al., report IPP 2019-02).", "numerical_checks": "A sample of 89 pairs was searched again, about twice as widely. Atoms with open d shells are the hardest to search, and there is one such atom in 39 of those pairs, and two in 14. Of the sample's 1845 distances, the second search was over 0.05 eV lower at 5 (at worst by 0.08 eV, for Mg–La at 2.2 Å, or 4% of its energy of 2.11 eV), and the first at 4 (at worst by 0.12 eV, for Br–Zr at 2 Å, or 7.1% of its energy of -1.67 eV). At 24 test geometries of 12 pairs, a much finer grid, exact integrals on the same density, and dropping fewer nearly dependent functions each moved r²SCAN's repulsion by at most 0.004 eV, and at most 0.7%.", "lab_check": "This sort of pair hasn't been checked against measurements, which we have only for pairs of noble gases. Pairs of noble gases missed our check against 26 curves of 14 pairs, which were fitted to the scattering of fast beams between 1954 and 1974, and mostly come from one review (Leonas, Sov. Phys. Usp. 15, 266 (1973)). At the middles of those curves, from 0.4 to 78 eV, r²SCAN's closest approach is off by a mean 5.4% (the mark was 5%, the signed mean is +3.7% and the worst 13%), CCSD(T)'s by 5.4% and the ZBL formula's by 9.7%. In its changes between pairs, of a mean 0.61 Å, r²SCAN is off by 21% (the mark was a third), with the right sign in 219 of the 222 over 0.1 Å.", "doubts": ["Some of these results are doubtful; see the notes after them."], "free_atoms_in_r²SCAN": {"He": {"spin": 0, "highest_filled_level_eV": -16.54}, "Lu": {"spin": 1, "highest_filled_level_eV": -2.62}}, "energies_eV": [{"distance_Å": 0.1, "r²SCAN": 8864.6, "LDA": 8863.6, "PBE0": 8863.4, "ωB97M-V": 8864.3, "Hartree–Fock": 8861.0, "MP2": 8863.4, "CCSD(T)": 8862.4, "ZBL": 9694.7, "Kr–C": 9209.4, "Molière": 8808.0}, {"distance_Å": 0.125, "r²SCAN": 6077.1, "LDA": 6075.7, "PBE0": 6075.9, "ωB97M-V": 6076.8, "Hartree–Fock": 6073.5, "MP2": 6076.0, "CCSD(T)": 6075.0, "ZBL": 6698.6, "Kr–C": 6297.3, "Molière": 6033.5}, {"distance_Å": 0.15, "r²SCAN": 4364.7, "LDA": 4363.2, "PBE0": 4363.5, "ωB97M-V": 4364.4, "Hartree–Fock": 4361.1, "MP2": 4363.5, "CCSD(T)": 4362.5, "ZBL": 4859.6, "Kr–C": 4534.7, "Molière": 4354.0}, {"distance_Å": 0.2, "r²SCAN": 2433.2, "LDA": 2432.7, "PBE0": 2432.4, "ωB97M-V": 2433.1, "Hartree–Fock": 2429.5, "MP2": 2431.5, "CCSD(T)": 2430.6, "ZBL": 2810.3, "Kr–C": 2602.1, "Molière": 2522.3}, {"distance_Å": 0.25, "r²SCAN": 1469.4, "LDA": 1469.3, "PBE0": 1468.9, "ωB97M-V": 1469.5, "Hartree–Fock": 1465.9, "MP2": 1467.7, "CCSD(T)": 1466.9, "ZBL": 1764.0, "Kr–C": 1629.3, "Molière": 1610.2}, {"distance_Å": 0.3, "r²SCAN": 951.4, "LDA": 951.1, "PBE0": 950.9, "ωB97M-V": 951.6, "Hartree–Fock": 948.6, "MP2": 949.8, "CCSD(T)": 949.2, "ZBL": 1169.8, "Kr–C": 1079.3, "Molière": 1097.4}, {"distance_Å": 0.35, "r²SCAN": 649.1, "LDA": 648.4, "PBE0": 648.7, "ωB97M-V": 649.4, "Hartree–Fock": 647.2, "MP2": 647.8, "CCSD(T)": 647.4, "ZBL": 807.8, "Kr–C": 744.1, "Molière": 783.0}, {"distance_Å": 0.4, "r²SCAN": 458.0, "LDA": 457.2, "PBE0": 457.8, "ωB97M-V": 458.5, "Hartree–Fock": 457.1, "MP2": 457.0, "CCSD(T)": 456.9, "ZBL": 575.7, "Kr–C": 528.6, "Molière": 577.3}, {"distance_Å": 0.45, "r²SCAN": 330.4, "LDA": 329.5, "PBE0": 330.3, "ωB97M-V": 330.9, "Hartree–Fock": 330.2, "MP2": 329.4, "CCSD(T)": 329.5, "ZBL": 421.0, "Kr–C": 384.7, "Molière": 436.0}, {"distance_Å": 0.5, "r²SCAN": 242.4, "LDA": 241.3, "PBE0": 242.3, "ωB97M-V": 242.7, "Hartree–Fock": 242.8, "MP2": 241.4, "CCSD(T)": 241.5, "ZBL": 314.3, "Kr–C": 285.5, "Molière": 335.3}, {"distance_Å": 0.6, "r²SCAN": 136.6, "LDA": 135.5, "PBE0": 136.7, "ωB97M-V": 136.9, "Hartree–Fock": 137.7, "MP2": 135.5, "CCSD(T)": 136.0, "ZBL": 184.3, "Kr–C": 165.1, "Molière": 205.9}, {"distance_Å": 0.7, "r²SCAN": 81.94, "LDA": 80.89, "PBE0": 82.1, "ωB97M-V": 82.3, "Hartree–Fock": 83.47, "MP2": 81.04, "CCSD(T)": 81.69, "ZBL": 113.8, "Kr–C": 100.3, "Molière": 131.0}, {"distance_Å": 0.8, "r²SCAN": 51.88, "LDA": 50.8, "PBE0": 52.06, "ωB97M-V": 52.26, "Hartree–Fock": 53.63, "MP2": 51.23, "CCSD(T)": 51.9, "ZBL": 72.99, "Kr–C": 63.4, "Molière": 85.23}, {"distance_Å": 0.9, "r²SCAN": 34.01, "LDA": 32.95, "PBE0": 34.19, "ωB97M-V": 34.39, "Hartree–Fock": 35.81, "MP2": 33.64, "CCSD(T)": 34.23, "ZBL": 48.22, "Kr–C": 41.26, "Molière": 56.41}, {"distance_Å": 1.0, "r²SCAN": 22.65, "LDA": 21.66, "PBE0": 22.8, "ωB97M-V": 23.0, "Hartree–Fock": 24.31, "MP2": 22.51, "CCSD(T)": 22.97, "ZBL": 32.62, "Kr–C": 27.49, "Molière": 37.82}, {"distance_Å": 1.1, "r²SCAN": 15.14, "LDA": 14.24, "PBE0": 15.25, "ωB97M-V": 15.43, "Hartree–Fock": 16.53, "MP2": 15.15, "CCSD(T)": 15.46, "ZBL": 22.5, "Kr–C": 18.64, "Molière": 25.62}, {"distance_Å": 1.2, "r²SCAN": 10.09, "LDA": 9.307, "PBE0": 10.17, "ωB97M-V": 10.33, "Hartree–Fock": 11.2, "MP2": 10.21, "CCSD(T)": 10.37, "ZBL": 15.79, "Kr–C": 12.82, "Molière": 17.5}, {"distance_Å": 1.3, "r²SCAN": 6.717, "LDA": 6.032, "PBE0": 6.762, "ωB97M-V": 6.896, "Hartree–Fock": 7.55, "MP2": 6.896, "CCSD(T)": 6.925, "ZBL": 11.24, "Kr–C": 8.919, "Molière": 12.04}, {"distance_Å": 1.4, "r²SCAN": 4.476, "LDA": 3.88, "PBE0": 4.497, "ωB97M-V": 4.605, "Hartree–Fock": 5.086, "MP2": 4.698, "CCSD(T)": 4.623, "ZBL": 8.116, "Kr–C": 6.26, "Molière": 8.332}, {"distance_Å": 1.5, "r²SCAN": 3.004, "LDA": 2.486, "PBE0": 3.008, "ωB97M-V": 3.092, "Hartree–Fock": 3.44, "MP2": 3.259, "CCSD(T)": 3.1, "ZBL": 5.931, "Kr–C": 4.426, "Molière": 5.795}, {"distance_Å": 1.6, "r²SCAN": 2.046, "LDA": 1.597, "PBE0": 2.039, "ωB97M-V": 2.104, "Hartree–Fock": 2.354, "MP2": 2.331, "CCSD(T)": 2.107, "ZBL": 4.385, "Kr–C": 3.148, "Molière": 4.049}, {"distance_Å": 1.8, "r²SCAN": 1.028, "LDA": 0.689, "PBE0": 1.012, "ωB97M-V": 1.05, "Hartree–Fock": 1.181, "MP2": 1.37, "CCSD(T)": 1.062, "ZBL": 2.473, "Kr–C": 1.615, "Molière": 1.999}, {"distance_Å": 2.0, "r²SCAN": 0.596, "LDA": 0.338, "PBE0": 0.578, "ωB97M-V": 0.603, "Hartree–Fock": 0.676, "MP2": 0.984, "CCSD(T)": 0.63, "ZBL": 1.447, "Kr–C": 0.841, "Molière": 0.999}, {"distance_Å": 2.2, "r²SCAN": 0.392, "LDA": 0.19, "PBE0": 0.373, "ωB97M-V": 0.393, "Hartree–Fock": 0.437, "MP2": 0.729, "CCSD(T)": 0.433, "ZBL": 0.874, "Kr–C": 0.443, "Molière": 0.504}, {"distance_Å": 2.4, "r²SCAN": 0.275, "LDA": 0.113, "PBE0": 0.255, "ωB97M-V": 0.271, "Hartree–Fock": 0.301, "MP2": 0.514, "CCSD(T)": 0.317, "ZBL": 0.542, "Kr–C": 0.235, "Molière": 0.257}, {"distance_Å": 2.6, "r²SCAN": 0.197, "LDA": 0.065, "PBE0": 0.175, "ωB97M-V": 0.188, "Hartree–Fock": 0.21, "MP2": 0.356, "CCSD(T)": 0.236, "ZBL": 0.343, "Kr–C": 0.126, "Molière": 0.132}, {"distance_Å": 2.8, "r²SCAN": 0.14, "LDA": 0.032, "PBE0": 0.117, "ωB97M-V": 0.126, "Hartree–Fock": 0.142, "MP2": 0.24, "CCSD(T)": 0.175, "ZBL": 0.221, "Kr–C": 0.068, "Molière": 0.068}, {"distance_Å": 3.0, "r²SCAN": 0.098, "LDA": 0.01, "PBE0": 0.075, "ωB97M-V": 0.081, "Hartree–Fock": 0.092, "MP2": 0.156, "CCSD(T)": 0.128, "ZBL": 0.145, "Kr–C": 0.037, "Molière": 0.035}, {"distance_Å": 3.25, "r²SCAN": 0.062, "LDA": -0.006, "PBE0": 0.04, "ωB97M-V": 0.043, "Hartree–Fock": 0.048, "MP2": 0.088, "CCSD(T)": 0.085, "ZBL": 0.086, "Kr–C": 0.017, "Molière": 0.016}], "closest_approach": {"about": "The turning point of a head-on collision with that energy in the centre-of-mass frame, by interpolating each method's energies.", "values": [{"energy_eV": 1, "distance_Å": {"r²SCAN": 1.809, "LDA": 1.708, "PBE0": 1.804, "ωB97M-V": 1.816, "Hartree–Fock": 1.855, "MP2": 1.99, "CCSD(T)": 1.82, "ZBL": 2.146, "Kr–C": 1.947, "Molière": 2.0}, "formulas'_errors_in_%_of_r²SCAN's_distance": {"ZBL": 18.6, "Kr–C": 7.6, "Molière": 10.5}, "of_the_methods_but_Hartree–Fock": {"spread_in_%_of_r²SCAN's_distance": 15.6, "against_ZBL": "all stop the atoms closer together"}}, {"energy_eV": 3, "distance_Å": {"r²SCAN": 1.5, "LDA": 1.458, "PBE0": 1.501, "ωB97M-V": 1.508, "Hartree–Fock": 1.536, "MP2": 1.524, "CCSD(T)": 1.508, "ZBL": 1.731, "Kr–C": 1.614, "Molière": 1.684}, "formulas'_errors_in_%_of_r²SCAN's_distance": {"ZBL": 15.4, "Kr–C": 7.6, "Molière": 12.3}, "of_the_methods_but_Hartree–Fock": {"spread_in_%_of_r²SCAN's_distance": 4.4, "against_ZBL": "all stop the atoms closer together"}}, {"energy_eV": 10, "distance_Å": {"r²SCAN": 1.202, "LDA": 1.183, "PBE0": 1.204, "ωB97M-V": 1.208, "Hartree–Fock": 1.229, "MP2": 1.205, "CCSD(T)": 1.209, "ZBL": 1.335, "Kr–C": 1.268, "Molière": 1.35}, "formulas'_errors_in_%_of_r²SCAN's_distance": {"ZBL": 11.1, "Kr–C": 5.5, "Molière": 12.3}, "of_the_methods_but_Hartree–Fock": {"spread_in_%_of_r²SCAN's_distance": 2.1, "against_ZBL": "all stop the atoms closer together"}}, {"energy_eV": 30, "distance_Å": {"r²SCAN": 0.931, "LDA": 0.922, "PBE0": 0.932, "ωB97M-V": 0.934, "Hartree–Fock": 0.945, "MP2": 0.928, "CCSD(T)": 0.933, "ZBL": 1.022, "Kr–C": 0.978, "Molière": 1.059}, "formulas'_errors_in_%_of_r²SCAN's_distance": {"ZBL": 9.8, "Kr–C": 5.1, "Molière": 13.8}, "of_the_methods_but_Hartree–Fock": {"spread_in_%_of_r²SCAN's_distance": 1.2, "against_ZBL": "all stop the atoms closer together"}}, {"energy_eV": 100, "distance_Å": {"r²SCAN": 0.66, "LDA": 0.658, "PBE0": 0.66, "ωB97M-V": 0.66, "Hartree–Fock": 0.662, "MP2": 0.658, "CCSD(T)": 0.659, "ZBL": 0.728, "Kr–C": 0.701, "Molière": 0.762}, "formulas'_errors_in_%_of_r²SCAN's_distance": {"ZBL": 10.4, "Kr–C": 6.2, "Molière": 15.6}, "of_the_methods_but_Hartree–Fock": {"spread_in_%_of_r²SCAN's_distance": 0.4, "against_ZBL": "all stop the atoms closer together"}}, {"energy_eV": 300, "distance_Å": {"r²SCAN": 0.4653, "LDA": 0.4648, "PBE0": 0.4653, "ωB97M-V": 0.4656, "Hartree–Fock": 0.4653, "MP2": 0.4648, "CCSD(T)": 0.4649, "ZBL": 0.508, "Kr–C": 0.4915, "Molière": 0.522}, "formulas'_errors_in_%_of_r²SCAN's_distance": {"ZBL": 9.2, "Kr–C": 5.6, "Molière": 12.2}, "of_the_methods_but_Hartree–Fock": {"spread_in_%_of_r²SCAN's_distance": 0.2, "against_ZBL": "all stop the atoms closer together"}}, {"energy_eV": 1000, "distance_Å": {"r²SCAN": 0.2939, "LDA": 0.2939, "PBE0": 0.2939, "ωB97M-V": 0.2939, "Hartree–Fock": 0.2936, "MP2": 0.2937, "CCSD(T)": 0.2936, "ZBL": 0.3206, "Kr–C": 0.3099, "Molière": 0.3132}, "formulas'_errors_in_%_of_r²SCAN's_distance": {"ZBL": 9.1, "Kr–C": 5.4, "Molière": 6.6}, "of_the_methods_but_Hartree–Fock": {"spread_in_%_of_r²SCAN's_distance": 0.1, "against_ZBL": "all stop the atoms closer together"}}, {"energy_eV": 3000, "distance_Å": {"r²SCAN": 0.1811, "LDA": 0.1811, "PBE0": 0.1811, "ωB97M-V": 0.1811, "Hartree–Fock": 0.181, "MP2": 0.181, "CCSD(T)": 0.181, "ZBL": 0.1935, "Kr–C": 0.1862, "Molière": 0.1829}, "formulas'_errors_in_%_of_r²SCAN's_distance": {"ZBL": 6.9, "Kr–C": 2.8, "Molière": 1.0}, "of_the_methods_but_Hartree–Fock": {"spread_in_%_of_r²SCAN's_distance": 0.0, "against_ZBL": "all stop the atoms closer together"}}]}, "momentum_transfer_cross_section": {"about": "The classical scattering integral of 1 − cos θ over the impact area, at that energy in the centre-of-mass frame, by our own quadrature. A calculated curve counts only where it's positive, so the pair's attraction is left out. The nuclear stopping is the energy that the moving atom loses to one at rest, integrated over the impact area, and so is that area times half its loss in a head-on collision. It's for the elements' mean masses, and leaves out electronic stopping.", "values": [{"energy_eV": 100, "area_Å²": {"r²SCAN": 1.72, "LDA": 1.7, "PBE0": 1.72, "ωB97M-V": 1.72, "Hartree–Fock": 1.75, "MP2": 1.7, "CCSD(T)": 1.72, "ZBL": 2.08, "Kr–C": 1.92, "Molière": 2.28}, "formulas'_errors_in_%_of_r²SCAN's_area": {"ZBL": 21.2, "Kr–C": 11.9, "Molière": 32.8}, "nuclear_stopping": {"He on Lu": {"energy_in_the_laboratory_eV": 102, "eV_Å²": {"r²SCAN": 7.68, "ZBL": 9.31}}, "Lu on He": {"energy_in_the_laboratory_eV": 4471, "eV_Å²": {"r²SCAN": 336.0, "ZBL": 407.0}}}}, {"energy_eV": 300, "area_Å²": {"r²SCAN": 0.88, "LDA": 0.877, "PBE0": 0.88, "ωB97M-V": 0.881, "Hartree–Fock": 0.882, "MP2": 0.875, "CCSD(T)": 0.877, "ZBL": 1.06, "Kr–C": 0.988, "Molière": 1.15}, "formulas'_errors_in_%_of_r²SCAN's_area": {"ZBL": 20.5, "Kr–C": 12.3, "Molière": 30.5}, "nuclear_stopping": {"He on Lu": {"energy_in_the_laboratory_eV": 307, "eV_Å²": {"r²SCAN": 11.8, "ZBL": 14.2}}, "Lu on He": {"energy_in_the_laboratory_eV": 13414, "eV_Å²": {"r²SCAN": 516.0, "ZBL": 622.0}}}}, {"energy_eV": 1000, "area_Å²": {"r²SCAN": 0.377, "LDA": 0.377, "PBE0": 0.377, "ωB97M-V": 0.377, "Hartree–Fock": 0.376, "MP2": 0.377, "CCSD(T)": 0.377, "ZBL": 0.449, "Kr–C": 0.421, "Molière": 0.451}, "formulas'_errors_in_%_of_r²SCAN's_area": {"ZBL": 19.1, "Kr–C": 11.5, "Molière": 19.6}, "nuclear_stopping": {"He on Lu": {"energy_in_the_laboratory_eV": 1023, "eV_Å²": {"r²SCAN": 16.9, "ZBL": 20.1}}, "Lu on He": {"energy_in_the_laboratory_eV": 44713, "eV_Å²": {"r²SCAN": 738.0, "ZBL": 878.0}}}}, {"energy_eV": 3000, "area_Å²": {"r²SCAN": 0.153, "LDA": 0.153, "PBE0": 0.153, "ωB97M-V": 0.153, "Hartree–Fock": 0.153, "MP2": 0.153, "CCSD(T)": 0.153, "ZBL": 0.179, "Kr–C": 0.166, "Molière": 0.165}, "formulas'_errors_in_%_of_r²SCAN's_area": {"ZBL": 16.9, "Kr–C": 8.8, "Molière": 8.2}, "nuclear_stopping": {"He on Lu": {"energy_in_the_laboratory_eV": 3069, "eV_Å²": {"r²SCAN": 20.5, "ZBL": 24.0}}, "Lu on He": {"energy_in_the_laboratory_eV": 134140, "eV_Å²": {"r²SCAN": 897.0, "ZBL": 1050.0}}}}]}, "electronic_states": {"about": "In r²SCAN. The screening is the energy as a share of the bare nuclei's repulsion. The spin is the excess of electrons with one spin over those with the other, or 2S. Where S² is well over S(S + 1), the determinant mixes several spin states, and its spin needn't be the true ground state's. Other methods' spins are given where their lowest configuration's differs. A dipole is positive if the second atom's end is. The next configuration's energy is over the lowest's, and is given only where one that was run lies within 1 eV. It has to differ in its numbers of σ, π, δ or φ electrons, or of doubly filled orbitals.", "values": [{"distance_Å": 0.1, "screening": 0.434, "electrons": "27 σ, 30 π, 12 δ, 4 φ", "spin": 3, "S²": 4.26, "highest_filled_level_eV": -4.25, "dipole_D": -0.12, "spin_in_other_methods": {"Hartree–Fock": 5}, "next_configuration_eV": 0.08, "starts_tried": 27}, {"distance_Å": 0.125, "screening": 0.372, "electrons": "27 σ, 30 π, 12 δ, 4 φ", "spin": 3, "S²": 4.24, "highest_filled_level_eV": -4.25, "dipole_D": -0.09, "spin_in_other_methods": {"Hartree–Fock": 5}, "next_configuration_eV": 0.11, "starts_tried": 27}, {"distance_Å": 0.15, "screening": 0.32, "electrons": "27 σ, 30 π, 12 δ, 4 φ", "spin": 3, "S²": 4.19, "highest_filled_level_eV": -4.23, "dipole_D": -0.08, "spin_in_other_methods": {"Hartree–Fock": 5}, "next_configuration_eV": 0.14, "starts_tried": 27}, {"distance_Å": 0.2, "screening": 0.238, "electrons": "27 σ, 30 π, 12 δ, 4 φ", "spin": 3, "S²": 4.04, "highest_filled_level_eV": -4.22, "dipole_D": -0.08, "next_configuration_eV": 0.23, "starts_tried": 20}, {"distance_Å": 0.25, "screening": 0.18, "electrons": "27 σ, 30 π, 12 δ, 4 φ", "spin": 3, "S²": 3.93, "highest_filled_level_eV": -4.27, "dipole_D": -0.02, "next_configuration_eV": 0.37, "starts_tried": 18}, {"distance_Å": 0.3, "screening": 0.14, "electrons": "27 σ, 30 π, 12 δ, 4 φ", "spin": 3, "S²": 3.77, "highest_filled_level_eV": -4.37, "dipole_D": 0.12, "next_configuration_eV": 0.54, "starts_tried": 17}, {"distance_Å": 0.35, "screening": 0.111, "electrons": "27 σ, 30 π, 12 δ, 4 φ", "spin": 3, "S²": 3.77, "highest_filled_level_eV": -4.35, "dipole_D": 0.23, "next_configuration_eV": 0.61, "starts_tried": 16}, {"distance_Å": 0.4, "screening": 0.0896, "electrons": "27 σ, 30 π, 12 δ, 4 φ", "spin": 3, "S²": 3.77, "highest_filled_level_eV": -4.27, "dipole_D": 0.36, "next_configuration_eV": 0.5, "starts_tried": 16}, {"distance_Å": 0.45, "screening": 0.0727, "electrons": "27 σ, 30 π, 12 δ, 4 φ", "spin": 3, "S²": 3.77, "highest_filled_level_eV": -4.13, "dipole_D": 0.49, "next_configuration_eV": 0.27, "starts_tried": 20}, {"distance_Å": 0.5, "screening": 0.0593, "electrons": "28 σ, 29 π, 12 δ, 4 φ", "spin": 1, "S²": 0.84, "highest_filled_level_eV": -4.18, "dipole_D": 0.58, "spin_in_other_methods": {"Hartree–Fock": 3}, "next_configuration_eV": 0.05, "starts_tried": 18}, {"distance_Å": 0.6, "screening": 0.0401, "electrons": "28 σ, 29 π, 12 δ, 4 φ", "spin": 1, "S²": 0.8, "highest_filled_level_eV": -3.93, "dipole_D": 1.0, "next_configuration_eV": 0.75, "starts_tried": 15}, {"distance_Å": 0.7, "screening": 0.0281, "electrons": "28 σ, 29 π, 12 δ, 4 φ", "spin": 1, "S²": 0.79, "highest_filled_level_eV": -3.71, "dipole_D": 1.37, "next_configuration_eV": 0.98, "starts_tried": 14}, {"distance_Å": 0.8, "screening": 0.0203, "electrons": "28 σ, 29 π, 12 δ, 4 φ", "spin": 1, "S²": 0.79, "highest_filled_level_eV": -3.53, "dipole_D": 1.54, "next_configuration_eV": 0.95, "starts_tried": 14}, {"distance_Å": 0.9, "screening": 0.015, "electrons": "28 σ, 29 π, 12 δ, 4 φ", "spin": 1, "S²": 0.8, "highest_filled_level_eV": -3.4, "dipole_D": 1.45, "next_configuration_eV": 0.92, "starts_tried": 14}, {"distance_Å": 1.0, "screening": 0.0111, "electrons": "28 σ, 29 π, 12 δ, 4 φ", "spin": 1, "S²": 0.81, "highest_filled_level_eV": -3.31, "dipole_D": 1.16, "next_configuration_eV": 0.91, "starts_tried": 14}, {"distance_Å": 1.1, "screening": 0.00814, "electrons": "28 σ, 29 π, 12 δ, 4 φ", "spin": 1, "S²": 0.82, "highest_filled_level_eV": -3.24, "dipole_D": 0.79, "next_configuration_eV": 0.92, "starts_tried": 14}, {"distance_Å": 1.2, "screening": 0.00592, "electrons": "28 σ, 29 π, 12 δ, 4 φ", "spin": 1, "S²": 0.84, "highest_filled_level_eV": -3.18, "dipole_D": 0.41, "next_configuration_eV": 0.89, "starts_tried": 14}, {"distance_Å": 1.3, "screening": 0.00427, "electrons": "28 σ, 29 π, 12 δ, 4 φ", "spin": 1, "S²": 0.85, "highest_filled_level_eV": -3.13, "dipole_D": 0.05, "next_configuration_eV": 0.79, "starts_tried": 14}, {"distance_Å": 1.4, "screening": 0.00306, "electrons": "28 σ, 29 π, 12 δ, 4 φ", "spin": 1, "S²": 0.87, "highest_filled_level_eV": -3.09, "dipole_D": -0.26, "next_configuration_eV": 0.7, "starts_tried": 14}, {"distance_Å": 1.5, "screening": 0.0022, "electrons": "28 σ, 29 π, 12 δ, 4 φ", "spin": 1, "S²": 0.88, "highest_filled_level_eV": -3.04, "dipole_D": -0.52, "next_configuration_eV": 0.62, "starts_tried": 14}, {"distance_Å": 1.6, "screening": 0.0016, "electrons": "28 σ, 29 π, 12 δ, 4 φ", "spin": 1, "S²": 0.89, "highest_filled_level_eV": -3.0, "dipole_D": -0.73, "next_configuration_eV": 0.54, "starts_tried": 14}, {"distance_Å": 1.8, "screening": 0.000905, "electrons": "28 σ, 29 π, 12 δ, 4 φ", "spin": 1, "S²": 0.9, "highest_filled_level_eV": -2.91, "dipole_D": -0.98, "next_configuration_eV": 0.41, "starts_tried": 14}, {"distance_Å": 2.0, "screening": 0.000583, "electrons": "28 σ, 29 π, 12 δ, 4 φ", "spin": 1, "S²": 0.91, "highest_filled_level_eV": -2.83, "dipole_D": -1.04, "next_configuration_eV": 0.31, "starts_tried": 20}, {"distance_Å": 2.2, "screening": 0.000422, "electrons": "28 σ, 29 π, 12 δ, 4 φ", "spin": 1, "S²": 0.91, "highest_filled_level_eV": -2.75, "dipole_D": -0.97, "next_configuration_eV": 0.23, "starts_tried": 19}, {"distance_Å": 2.4, "screening": 0.000323, "electrons": "28 σ, 29 π, 12 δ, 4 φ", "spin": 1, "S²": 0.9, "highest_filled_level_eV": -2.7, "dipole_D": -0.83, "next_configuration_eV": 0.17, "starts_tried": 19}, {"distance_Å": 2.6, "screening": 0.00025, "electrons": "28 σ, 29 π, 12 δ, 4 φ", "spin": 1, "S²": 0.9, "highest_filled_level_eV": -2.66, "dipole_D": -0.68, "next_configuration_eV": 0.13, "starts_tried": 19}, {"distance_Å": 2.8, "screening": 0.000191, "electrons": "28 σ, 29 π, 12 δ, 4 φ", "spin": 1, "S²": 0.9, "highest_filled_level_eV": -2.63, "dipole_D": -0.53, "next_configuration_eV": 0.09, "starts_tried": 19}, {"distance_Å": 3.0, "screening": 0.000143, "electrons": "28 σ, 29 π, 12 δ, 4 φ", "spin": 1, "S²": 0.89, "highest_filled_level_eV": -2.61, "dipole_D": -0.41, "next_configuration_eV": 0.07, "starts_tried": 19}, {"distance_Å": 3.25, "screening": 9.81e-05, "electrons": "28 σ, 29 π, 12 δ, 4 φ", "spin": 1, "S²": 0.89, "highest_filled_level_eV": -2.61, "dipole_D": -0.29, "next_configuration_eV": 0.04, "starts_tried": 19}]}, "convergence_with_the_basis": [{"distance_Å": 0.2, "r²SCAN_eV": {"double_zeta": 2437.9, "triple_zeta": 2433.2, "quadruple_zeta": 2431.7}, "triple_over_quadruple_in_%": 0.1}, {"distance_Å": 0.45, "r²SCAN_eV": {"double_zeta": 332.5, "triple_zeta": 330.4, "quadruple_zeta": 329.6}, "triple_over_quadruple_in_%": 0.2}, {"distance_Å": 0.9, "r²SCAN_eV": {"double_zeta": 34.42, "triple_zeta": 34.01, "quadruple_zeta": 33.94}, "triple_over_quadruple_in_%": 0.2}, {"distance_Å": 1.5, "r²SCAN_eV": {"double_zeta": 2.997, "triple_zeta": 3.004, "quadruple_zeta": 3.0}, "triple_over_quadruple_in_%": 0.1}], "against_VASP": {"about": "How close VASP's PAW files can come. These are other runs than those above: r²SCAN without spin and with Fermi smearing of 0.3 eV, for the pair and its atoms, so that both codes treat spin and occupations alike. The values are free energies. VASP had its PBE-made files, a cubic box of 11 Å and the stated cutoff. Its error is against PySCF with all electrons, and includes those of its frozen cores, its overlapping spheres, its cutoff and its box, and that of PySCF's basis. The box's reached 3.5% in tests with Cs, at 3 eV. VASP's error is given as a percentage only where the all-electron repulsion is over 3 eV. A null is a run that didn't converge or finish, as VASP's may not where its spheres overlap far.", "values": [{"distance_Å": 0.6, "all_electrons_eV": 136.8, "VASP_eV": {"He and Lu_3 at 400 eV": 147.3, "He and Lu at 400 eV": 205.0, "He_GW and Lu at 900 eV": 210.2}, "error_in_%": {"He and Lu_3 at 400 eV": 7.6, "He and Lu at 400 eV": 49.8, "He_GW and Lu at 900 eV": 53.6}}, {"distance_Å": 0.7, "all_electrons_eV": 82.2, "VASP_eV": {"He and Lu_3 at 400 eV": 99.86, "He and Lu at 400 eV": 130.4, "He_GW and Lu at 900 eV": 132.6}, "error_in_%": {"He and Lu_3 at 400 eV": 21.5, "He and Lu at 400 eV": 58.7, "He_GW and Lu at 900 eV": 61.3}}, {"distance_Å": 0.8, "all_electrons_eV": 52.12, "VASP_eV": {"He and Lu_3 at 400 eV": 67.0, "He and Lu at 400 eV": 82.25, "He_GW and Lu at 900 eV": 83.62}, "error_in_%": {"He and Lu_3 at 400 eV": 28.6, "He and Lu at 400 eV": 57.8, "He_GW and Lu at 900 eV": 60.5}}, {"distance_Å": 0.9, "all_electrons_eV": 34.23, "VASP_eV": {"He and Lu_3 at 400 eV": 44.37, "He and Lu at 400 eV": 51.05, "He_GW and Lu at 900 eV": 51.99}, "error_in_%": {"He and Lu_3 at 400 eV": 29.6, "He and Lu at 400 eV": 49.1, "He_GW and Lu at 900 eV": 51.9}}, {"distance_Å": 1.0, "all_electrons_eV": 22.86, "VASP_eV": {"He and Lu_3 at 400 eV": 29.18, "He and Lu at 400 eV": 31.22, "He_GW and Lu at 900 eV": 31.8}, "error_in_%": {"He and Lu_3 at 400 eV": 27.6, "He and Lu at 400 eV": 36.5, "He_GW and Lu at 900 eV": 39.1}}, {"distance_Å": 1.1, "all_electrons_eV": 15.34, "VASP_eV": {"He and Lu_3 at 400 eV": 19.12, "He and Lu at 400 eV": 18.99, "He_GW and Lu at 900 eV": 19.36}, "error_in_%": {"He and Lu_3 at 400 eV": 24.6, "He and Lu at 400 eV": 23.8, "He_GW and Lu at 900 eV": 26.2}}, {"distance_Å": 1.2, "all_electrons_eV": 10.28, "VASP_eV": {"He and Lu_3 at 400 eV": 12.37, "He and Lu at 400 eV": 11.72, "He_GW and Lu at 900 eV": 11.95}, "error_in_%": {"He and Lu_3 at 400 eV": 20.3, "He and Lu at 400 eV": 14.0, "He_GW and Lu at 900 eV": 16.2}}, {"distance_Å": 1.3, "all_electrons_eV": 6.897, "VASP_eV": {"He and Lu_3 at 400 eV": 7.82, "He and Lu at 400 eV": 7.466, "He_GW and Lu at 900 eV": 7.569}, "error_in_%": {"He and Lu_3 at 400 eV": 13.4, "He and Lu at 400 eV": 8.2, "He_GW and Lu at 900 eV": 9.7}}, {"distance_Å": 1.4, "all_electrons_eV": 4.645, "VASP_eV": {"He and Lu_3 at 400 eV": 4.87, "He and Lu at 400 eV": 4.914, "He_GW and Lu at 900 eV": 4.945}, "error_in_%": {"He and Lu_3 at 400 eV": 4.8, "He and Lu at 400 eV": 5.8, "He_GW and Lu at 900 eV": 6.4}}, {"distance_Å": 1.5, "all_electrons_eV": 3.162, "VASP_eV": {"He and Lu_3 at 400 eV": 3.087, "He and Lu at 400 eV": 3.309, "He_GW and Lu at 900 eV": 3.32}, "error_in_%": {"He and Lu_3 at 400 eV": -2.4, "He and Lu at 400 eV": 4.6, "He_GW and Lu at 900 eV": 5.0}}, {"distance_Å": 1.6, "all_electrons_eV": 2.194, "VASP_eV": {"He and Lu_3 at 400 eV": 2.057, "He and Lu at 400 eV": 2.275, "He_GW and Lu at 900 eV": 2.285}}]}, "notes_on_the_results": {"doubts": ["At 1.8, 2, 2.2, 2.4, 2.6, 2.8, 3 Å a coupled-cluster amplitude is over 0.25, so one determinant describes the pair poorly, and MP2 and CCSD(T) are less sure there."]}, "run_times": ["a free atom's levels in PySCF, in r²SCAN and then Hartree–Fock, to choose its frozen core, 2 runs (1 atoms): 2 to 18 s each on 16 vCPUs (AMD EPYC).", "all-electron runs of a free atom in PySCF: a search of its configurations in r²SCAN, and then LDA, PBE0, ωB97M-V, Hartree–Fock, MP2 and CCSD(T), 2 runs (1 atoms): 6 to 193 s each on 16 vCPUs (AMD EPYC).", "all-electron runs of the pair at each distance in PySCF: a search of its configurations in r²SCAN, and then LDA, PBE0, ωB97M-V, Hartree–Fock, MP2 and CCSD(T) (2 atoms): 6,141 s on 32 vCPUs (Intel Xeon).", "a search of the pair's configurations, in all-electron Hartree–Fock in PySCF (2 atoms): 2,290 s on 16 vCPUs (Intel Xeon).", "all-electron runs of a free atom in PySCF, from each high-spin filling of its s and d orbitals: r²SCAN, LDA, PBE0, ωB97M-V, Hartree–Fock, MP2 and CCSD(T) (1 atoms): 280 s on 16 vCPUs (AMD EPYC).", "all-electron r²SCAN single points without spin in PySCF, of the pair and its atoms (2 atoms): 96 s on 16 vCPUs (AMD EPYC)."]}